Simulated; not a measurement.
{"formula": "Cu3Au3Al2", "space_group": "Pmmm", "property": "optical response and colour of a metal", "method": {"name": "r²SCAN", "program": "dft", "known_error": "In our tests on 21 metals, its reflectance near 633 nm missed the measured one by 4 percentage points in the median, but by 19 to 28 in copper, TiN and AuAl₂, and in an earlier test by 38 in VN."}, "notes": ["The spectrum is that of independent particles, without local fields or spin–orbit coupling. The free electrons' damping isn't calculated, but taken as 0.1 eV. The transitions between bands are smeared by 0.1 eV, and their lifetimes, which would smooth peaks and dips, are left out.", "A reflectance is a flat surface's at normal incidence, and the colour is that of its mirror reflection in daylight. They and ε are means over polarisations. The film is free-standing and has that mean ε, and the sunlight is AM1.5G. The sphere is far smaller than the wavelength, and a value for a range is a mean over photon energy.", "r²SCAN puts the filled d bands of Cu and Au too high, so any transitions from them begin too low, in a true metal by some tenths of an eV.", "The lowest plasmon is taken as the first energy at which ε₁ rises through zero with an ε₂ under 2, or under 5 if that zero is sharp. The strongest peak of energy loss can lie far higher. Over 8 eV ε₁ often grazes zero, so the plasmon can be many eV wide, and another zero could have counted. Its energy hasn't been tested against measurement."], "values": {"unscreened_plasma_energy_of_free_electrons_eV": 8.04, "least_unscreened_plasma_energy_over_polarisations_eV": 7.8, "polarisation_of_plasmon_and_onset": "none, as they are those of the mean ε", "lowest_plasmon_eV": 15.8, "interband_onset_eV": null, "reflectance_percent": {"450 nm": 53, "550 nm": 55, "633 nm": 63, "650 nm": 66}, "permittivity_at_633_nm": {"ε1": -7.4, "ε2": 8.9}, "interband_ε2": {"0.5 eV": 44, "0.75 eV": 21, "1 eV": 11, "1.25 eV": 7.5, "1.5 eV": 6.0, "2 eV": 8.6, "3 eV": 9.8, "5 eV": 5.4}, "plasmonic_quality_−ε1/ε2_at_633_nm": 0.83, "colour_CIELAB": {"L*": 80, "a*": 4, "b*": 2, "C*": 5}, "sunlight_absorbed_by_an_opaque_piece_percent": 25, "daylight_through_a_10_nm_film_percent": 36, "width_of_hyperbolic_range_eV": 0.0, "absorption_of_a_small_sphere_in_water_um2_per_um3": {"400 to 700 nm": 23, "700 to 1350 nm": 2.3}, "mean_interband_ε2_from_800_to_2500_nm": 15}, "structure": {"cell": {"a": 4.074, "b": 4.088, "c": 6.957}, "sites": [["Cu", "1a", 0, 0, 0], ["Cu", "2s", 0.5, 0, 0.2387], ["Au", "1c", 0, 0, 0.5], ["Au", "1f", 0.5, 0.5, 0], ["Au", "1h", 0.5, 0.5, 0.5], ["Al", "2r", 0, 0.5, 0.2412]], "relaxed_in": "r²SCAN", "starting_structure": "a calculated one from the Alexandria database"}, "ground_state": {"method": "r²SCAN", "program": "dft", "energy_above_hull_meV_per_atom": 38, "magnetic_order": "none"}, "notes_on_the_results": {"notes": ["The free electrons' plasma energy is 8.04 eV (8.3 along a, 7.8 along b and 8.0 along c). The mean ε₁ first rises through zero at 9.66 eV, but with an ε₂ of 2.9 that is too damped to count as a plasmon. With such a loss a zero counts only if its width is under a fifth of its energy, and this one's width is more than that energy. The lowest zero that is sharp, or has little loss, is the plasmon at 15.80 eV.", "Up to 8 eV, the mean ε₂ of the transitions between bands has a local peak of 11 at 2.6 eV. It is already over 1 at 0.3 eV, the lowest energy that is looked at, so no onset is given. A clear window, in which it stays under 1 just above the plasmon, is looked for only where the plasmon lies under 5 eV.", "At 633 nm, depending on the polarisation, it reflects 66% along a, 62% along b and 60% along c, a contrast of 6 points.", "The absorption of a small sphere of it in water has no strong, clear peak between 0.5 and 5 eV, but rises to 85 μm² per μm³ by 5 eV. The sphere's plasmon needs ε₁ near −3.5 and a small ε₂."]}, "run_times": {"this_property": ["r²SCAN single point with independent-particle optics (8 atoms, 540 k-points, 270-point k-mesh for the optics, 99 bands, k·p interpolation between the k-points): 89 s on 4 vCPUs (AMD EPYC)."]}}